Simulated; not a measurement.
{"formula": "CaAc2RhO6", "space_group": "P2_1/c", "property": "relaxed structure and formation energy", "method": {"name": "r²SCAN", "program": "dft", "known_error": "On oxides and halides in our tests, it missed measured formation enthalpies by 0.07 eV per atom and volumes by 1% on average."}, "notes": ["A learned potential took the relaxation's first steps, and DFT finished it. No distortion of lower symmetry was looked for, except any that an order of spins or orbitals brings, so the crystal may be unstable against one.", "The values with spin–orbit coupling rest on a further run, with no atom moved and the spins started along c. All the others leave it out.", "The hull is built from a list of measured and predicted phases of these elements, in the same method. Most of those were relaxed by a learned potential and then loosely by DFT, which in a few left the potential's cell as it was.", "In our tests the cohesive energies of 22 transition metals missed by 0.4 eV per atom on average, and a compound carries its elements' errors in proportion.", "A label such as O1 counts that element's sites, in the structure's order.", "The formation energy is relative to fcc Ca, fcc Rh, fcc Ac and O₂ molecules.", "Our list of phases has no other structure of this formula, so none was compared.", "Actinium has no stable isotope, so this crystal is radioactive.", "The magnetic orders were compared without spin–orbit coupling, which is strong on Rh, and can change which is lowest.", "r²SCAN can choose the wrong magnetic order, or give one to a crystal that really has none."], "caution": "Some of these results are doubtful; see the notes after them.", "values": {"formation_energy_eV_per_atom": -2.805, "energy_above_hull_meV_per_atom": 0, "cohesive_energy_eV_per_atom": 5.97, "band_gap_eV": 0.2, "gap_is_direct": false, "least_direct_gap_eV": 0.21, "density_g_per_cm3": 8.08, "volume_Å3_per_atom": 14.24, "magnetic_order": "ferromagnetic", "kind_of_order_is_decided_in_this_method": true, "net_moment_μB_per_formula_unit": 1.0, "formation_energy_with_spin_orbit_eV_per_atom": -2.803, "band_gap_with_spin_orbit_eV": 0.2, "dimensions_of_bonding": 3, "is_polar": false, "nearest_neighbours_Å": {"Rh–O": 1.98, "Ca–O": 2.24, "Ac–O": 2.52}, "neighbours": {"Ca": "6 O (2 at 2.24, 2 at 2.25 and 2 at 2.29 Å) [CaO₆ octahedron]", "Rh": "6 O (2 at 1.98, 2 at 2.00 and 2 at 2.04 Å) [RhO₆ octahedron]", "Ac": "8 O at 2.52 to 2.93 Å [2 more O at 3.37 to 3.42 Å]", "O1": "1 Rh at 1.98 Å, 1 Ca at 2.25 Å and 2 Ac at 2.53 and 2.63 Å", "O2": "1 Rh at 2.04 Å, 1 Ca at 2.24 Å and 3 Ac (1 at 2.52, 1 at 2.75 and 1 at 2.93 Å)", "O3": "1 Rh at 2.00 Å, 1 Ca at 2.29 Å and 3 Ac (1 at 2.55, 1 at 2.76 and 1 at 2.92 Å)"}, "shortest_distances_of_other_pairs_Å": {"Ca–Ac": 3.39, "Rh–Ac": 3.4}, "lowest_mixture_of_other_formulas": [{"formula": "Ac5Rh2O12", "space_group": "C2/m", "share_of_atoms": 0.633, "formation_energy_eV_per_atom": -2.742, "structure_is_from": "Alexandria"}, {"formula": "CaO", "space_group": "Fm-3m", "share_of_atoms": 0.2, "formation_energy_eV_per_atom": -3.219, "structure_is_from": "the Materials Project"}, {"formula": "AcRhO3", "space_group": "Pnma", "share_of_atoms": 0.167, "formation_energy_eV_per_atom": -2.356, "structure_is_by_analogy": true}], "energy_above_that_mixture_meV_per_atom": -32}, "structure": {"cell": {"a": 5.839, "b": 5.936, "c": 10.068, "beta": 125.31}, "sites": [["Ca", "2a", 0, 0, 0], ["Rh", "2d", 0.5, 0, 0.5], ["Ac", "4e", 0.2611, 0.0449, 0.7494], ["O", "4e", 0.1822, 0.0229, 0.2669], ["O", "4e", 0.2676, 0.6979, 0.0466], ["O", "4e", 0.3567, 0.2267, 0.0467]], "relaxed_in": "r²SCAN", "before_relaxation": {"source": "a calculated one from the Alexandria database", "space_group": "P2_1/c", "cell": {"a": 5.838, "b": 6.019, "c": 10.13, "beta": 124.71}, "sites": [["Ca", "2a", 0, 0, 0], ["Rh", "2d", 0.5, 0, 0.5], ["Ac", "4e", 0.2621, 0.0521, 0.7497], ["O", "4e", 0.1729, 0.031, 0.2654], ["O", "4e", 0.2657, 0.6913, 0.0472], ["O", "4e", 0.3656, 0.22, 0.052]]}}, "notes_on_the_results": {"notes": ["Through its 6 O, Ca shares faces with 2 Ac, edges with 4 Ac, and corners with 6 Rh and 2 Ac. Through its 6 O, Rh shares faces with 2 Ac, edges with 4 Ac, and corners with 6 Ca and 2 Ac. Through its 8 O, Ac shares faces with 1 Ca and 1 Rh, edges with 2 Ca, 2 Rh and 4 Ac, and corners with 1 Ca, 1 Rh and 6 Ac.", "The relaxed crystal is itself among the listed phases, one from Alexandria.", "The band gap is indirect, from a point near k = (0.5, 0.36, 0) to the zone-boundary point k = (0.5, 0.5, 0). At their nearest, the two edges' k-points lie 0.15 Å⁻¹ apart. Both edges of the gap belong to the minority spin. The least direct gap within one spin lies at a point near k = (0.49, 0.42, −0.98). Here k is in the reciprocal axes of the conventional cell.", "Spin–orbit coupling changes the gap by at most a third, and on average narrows the direct gaps by under a third of the least one, so the bands are taken not to be inverted by it.", "Without a U, the gap in r²SCAN of a compound with moments on an open d shell can be several times too narrow."]}, "run_times": {"relaxation_and_ground_state": ["The learned potential PET-MAD, first guess at the structure, which DFT may not use (20 atoms): 11 s on 4 vCPUs (Intel Xeon).", "r²SCAN single point, 2 runs (20 atoms): 34 s (48 k-points, light settings) and 4.1 min (36 k-points, spin-polarised) on 4 vCPUs (Intel Xeon).", "r²SCAN single point, 14 runs (spin-polarised): from 19 s (20 atoms, 48 k-points, light settings) to 7.5 min (40 atoms, 80 k-points) on 16 vCPUs (Intel Xeon), summing to 22 min.", "r²SCAN relaxation (20 atoms, 150 k-points, spin-polarised, 9 steps): 10 min on 16 vCPUs (Intel Xeon).", "r²SCAN single point with band energies, 4 runs (20 atoms, spin-polarised): from 31 s (48 k-points, bands at 19 k-points) to 2.2 min (160 k-points, bands at 151 k-points) on 16 vCPUs (Intel Xeon), summing to 5.8 min.", "r²SCAN+SOC single point with band energies, 2 runs (20 atoms, 48 k-points): 9.6 min (bands at 19 k-points) and 21 min (with a search for the band edges over many further k-points) on 16 vCPUs (Intel Xeon).", "Together these used 19 vCPU-hours."]}}